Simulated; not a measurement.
{"formula": "Rb2SeI2Cl4", "space_group": "I4/m", "property": "doping limits", "method": {"name": "r²SCAN+rVV10 supercells of the charged native defects, at one k-point, corrected for their size, and set against HSE06's band edges", "program": "VASP 6.6.1, with our DFT code for the band edges and the permittivity, and pydefect 0.10.1 for the correction", "known_error": "Where two crystals' limits differed by 0.75 eV or more, the one with the lower value had reached the higher measured carrier density in 26 of 26 p-type pairs, mostly against three oxides, and 36 of 47 n-type ones, and in wide gaps the limits can be too hopeful by 0.7 eV or more."}, "notes": ["The remaining notes are on the crystal's structure and ground state.", "The gap of a halide in r²SCAN+rVV10 is typically 25 to 35% too narrow, by our tests.", "With spin–orbit coupling a gap in r²SCAN+rVV10 is usually too narrow, so it needn't be nearer the real one than the gap without."], "structure": {"cell": {"a": 7.555, "c": 10.117}, "sites": [["Rb", "4d", 0, 0.5, 0.25], ["Se", "2a", 0, 0, 0], ["I", "4e", 0, 0, 0.2762], ["Cl", "8h", 0.2048, 0.2466, 0]], "relaxed_in": "r²SCAN+rVV10", "starting_structure": "a calculated one, made by putting other elements into a structure from the Materials Project or the Crystallography Open Database and relaxing it with the learned potential PET-OMat"}, "values": {"host_band_gap_eV": 2.0, "p_type_limit_above_valence_band_eV": null, "n_type_limit_below_conduction_band_eV": null, "growth_for_these_limits": "the only one that competing phases leave"}, "ground_state": {"method": "r²SCAN+rVV10", "program": "our DFT code", "energy_above_hull_meV_per_atom": 37, "magnetic_order": "none"}, "notes_on_the_results": {"notes": ["The limits are from vacancies of Rb, Se, I and Cl; the vacancy of a whole SeI₂Cl₄ ion; interstitial Rb, Se, I and Cl; the antisites Cl on Rb, Cl on Se, I on Rb, I on Se, Rb on Cl, Rb on I, Se on Cl, Se on I and Rb on Se. Net charges are in brackets, with any spin. With its electrons paired, each is taken at its usual charges, or, if it has none, at growing charges of both signs, up to one that is too great for it, and beyond 4 only as far as its ions' full charges lead. Unpaired electrons are tried where one of those states has a level for them. A listed state needn't be the defect's stable one anywhere in the gap, and at a high charge may include carriers that the host traps beside it. No molecular ion was calculated as an interstitial. The supercell has 54 atoms, and its images lie 12.6 Å apart. There, at one mean-value k-point, away from Γ, VASP relaxed 103 defect structures with PBEsol, and then, with r²SCAN+rVV10, each defect's best at each charge that it held. A relaxation stops, often at its first step in the second functional, once it is predicted to gain under 4 meV more in the first or 8 meV in the second, and that gain is counted. One that runs out of steps may have up to 50 meV left. The size correction (after Kumagai and Oba) uses a static permittivity of 8.0 to 11.1 by axis.", "A limit is the Fermi level at which the first of these native defects costs nothing, and says nothing of whether a dopant dissolves or is shallow. The growth may be as rich in Cl and I as the element is at 0 K, and isn't limited by the hot gas.", "Aligned by the mean electrostatic potential, HSE06's valence-band top lies 0.18 eV below r²SCAN+rVV10's, and its conduction-band bottom 0.20 eV above r²SCAN+rVV10's, whose gap is 1.62 eV with the supercell's settings. These values leave out spin–orbit coupling, which narrows the ground state's gap by 0.18 eV. The chemical potentials are bounded by the crystal's competing phases, calculated in our DFT code with r²SCAN+rVV10 at 0 K. Any lower form of its own formula is ignored. These energies put the crystal 37 meV per atom above its competing phases of other formulas, so it is taken as level with them, which narrows the chemical potentials' range or fixes them.", "p-type limit: not settled, since the whole cell rearranged around one form of interstitial I (+), interstitial Se (6+), interstitial Se (4+), Rb on Cl (4+), Rb on I (4+), one form of Se on Cl (+), Se on Cl (3+), Se on Cl (5+), Se on I (3+) and Se on I (5+), which might pin first. The structures that did settle put it at 0.11 eV or more, counted from the valence-band top into the gap. With the Fermi level at that value, the I vacancy (+) costs nothing. This is with chemical potentials, counted from the elements at 0 K, of −3.68 eV for Rb, −0.02 eV for Se, 0.00 eV for I and −0.88 eV for Cl, in equilibrium with elemental I, solid RbCl from the Materials Project, solid SeI₃ from OQMD and solid Rb₂SeCl₆ from the Materials Project.", "In that growth, with the Fermi level at the valence-band top, the formation energies, in the order in which the donors would pin it, are −0.11 eV for the I vacancy (+), −0.10 eV for the Cl vacancy (+), −0.08 eV for Rb on I (2+), −0.05 eV for the SeI₂Cl₄ vacancy (2+), 0.06 eV for I on Rb (2+), 0.21 eV for Se on Cl (2+, spin 1/2), 0.16 eV for Se on Cl (+), 0.48 eV for Rb on Cl (2+), 0.30 eV for I on Rb (+, spin 1/2), 0.33 eV for interstitial Rb (+), 0.66 eV for Se on I (2+, spin 1/2), 0.38 eV for interstitial I (+), 0.40 eV for Rb on I (+, spin 1/2), 0.46 eV for Se on I (+), 0.81 eV for I on Se (+) and 1.23 eV for interstitial Cl (+). Where a defect costs more at a greater charge, by these energies it never takes that charge with the Fermi level in the gap. For a lower form of interstitial Cl (+), Cl on Se (+), Cl on Se (3+) and Rb on Cl (+) there is only a rough estimate from PBEsol, by which each would pin the Fermi level later. Around the I vacancy (+), its nearest Se (at first 2.79 Å away) moves about 0.05 Å outwards.", "n-type limit: not settled, since the whole cell rearranged around Cl on Rb (2−) and one form of I on Rb (2−), which might pin first. The structures that did settle put it at 0.26 eV or more, counted from the conduction-band bottom into the gap. With the Fermi level at that value, the Rb vacancy (−) costs nothing. This is in the same growth. The limit depends on how stable solid SeI₃ really is, for which only a predicted structure was used.", "In that growth, with the Fermi level at the conduction-band bottom, the formation energies, in the order in which the acceptors would pin it, are −0.26 eV for the Rb vacancy (−), 0.11 eV for the Cl vacancy (−), 0.18 eV for Se on I (−), 0.21 eV for Se on Cl (−), 0.22 eV for the I vacancy (−), 0.94 eV for I on Rb (2−), 0.56 eV for I on Rb (−, spin 1/2) and 1.99 eV for interstitial Cl (−). Where a defect costs more at a greater charge, by these energies it never takes that charge with the Fermi level in the gap. For the Se vacancy (4−), a lower form of interstitial Cl (−), interstitial I (−), Cl on Rb (4−), Cl on Se (−), Cl on Se (3−), Cl on Se (5−), I on Rb (4−), I on Se (−), I on Se (3−), I on Se (5−), Rb on Cl (2−), Rb on I (2−), Rb on I (4−), Rb on Se (3−) and Se on I (3−) there is only a rough estimate from PBEsol, by which each would pin the Fermi level later. Around the Rb vacancy (−), its 8 nearest Cl (at first 3.53 to 3.85 Å away) move about 0.1 Å outwards, and its 4 nearest I (at first 3.79 Å away) move about 0.1 Å inwards.", "Cl on Rb (2+), Cl on Rb (+), I on Rb (4+), I on Rb (3+), I on Se (3+) and I on Se (2+) are left out, since each doesn't hold that charge here, and takes electrons from the valence band or from distant atoms. Rb on Cl (4−) and Se on Cl (3−) are left out, since each doesn't hold that charge here, and gives electrons to the conduction band or to distant atoms. Whether a defect holds a charge was tested only in PBEsol or r²SCAN, so a state that is left out might be held with the Fermi level between r²SCAN's band edge and HSE06's."]}, "run_times": {"this_property": ["Our DFT code, r²SCAN single point, 2 runs (9 atoms): 6 s (3×3×3 k-mesh) and 9 s (5×5×5 k-mesh) on 4 vCPUs (Intel Xeon).", "Our DFT code, r²SCAN single point with band energies, 3 runs (9 atoms): from 11 s (3×3×3 k-mesh, bands at 46 k-points) to 15 s (4×4×4 k-mesh, bands at 4 k-points) on 4 vCPUs (Intel Xeon), summing to 37 s.", "Our DFT code, HSE06 single point with band energies (9 atoms, 3×3×3 k-mesh, bands at 4 k-points): 43 s on 16 vCPUs (Intel Xeon).", "Our DFT code, r²SCAN DFPT Γ-point phonons, permittivity and Born charges with their ground state (9 atoms, 4×4×4 k-mesh, 6×6×6 k-mesh for the density and further k-points of its own for the field's response): 74 s on 16 vCPUs (Intel Xeon).", "pydefect, finite-size charge corrections, 127 runs: 1 to 4 s each on 4 vCPUs, summing to 4.2 min.", "Its runs, timed or not, include those on the perfect crystal, and any on an element, but not those behind its hull of competing phases."]}}